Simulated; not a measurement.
{"formula": "In4SbS8", "space_group": "Cm", "property": "orbital make-up of the electronic states", "method": {"name": "r²SCAN+rVV10, with Löwdin's projections of the states", "program": "our DFT code", "known_error": "In our tests on 61 crystals, our DFT code and VASP agreed within 0.05 eV on a centre and 1 point on a share nine times in ten, but another choice of orbitals often changes a share by 10 to 60% of itself, and typically moves a centre by 0.1 eV, or by 0.3 for an early metal's d and 0.7 for a metal's p."}, "notes": ["Our DFT code projects the states on free atoms' orbitals, made orthogonal by Löwdin's method, and our own script averages over energy, so counts and shares are approximate.", "A shell's centre is the mean energy of the middle 80% of its filled states, over all its element's atoms, and its marks are the means around their 10% and 90% points. Its count includes its share of the bonds, so a formally empty shell has one too.", "Energies are from the Fermi level, and states are counted down to −17 eV. A shell may have gaps between its marks, so its centre is a mean and needn't be a level. Weight in a distant band can pull a mark far out, and the centre too.", "Densities of states are of both spins, and are converged to about 5%, except beside narrow peaks and in dips. Those at the Fermi level are averaged over about 0.1 eV, so beside a steep edge they take in its tail.", "The rest of the states lies in shells that aren't named, such as most elements' outer s, or in no orbital, as between the atoms.", "These states are calculated without spin–orbit coupling, which would split In 5p and Sb 5p."], "caution": "Some of these results are doubtful; see the notes after them.", "structure": {"cell": {"a": 17.961, "b": 3.887, "c": 13.76, "beta": 137.19}, "sites": [["In", "2a", 0, 0, 0], ["In", "2a", 0.0281, 0, 0.4956], ["In", "2a", 0.4433, 0, 0.1908], ["In", "2a", 0.6186, 0, 0.8568], ["Sb", "2a", 0.7855, 0, 0.5689], ["S", "2a", 0.1325, 0, 0.9907], ["S", "2a", 0.1286, 0, 0.7402], ["S", "2a", 0.1226, 0, 0.4234], ["S", "2a", 0.4016, 0, 0.6117], ["S", "2a", 0.4089, 0, 0.3425], ["S", "2a", 0.5714, 0, 0.1635], ["S", "2a", 0.8352, 0, 0.0307], ["S", "2a", 0.8077, 0, 0.7617]], "relaxed_in": "r²SCAN+rVV10", "starting_structure": "a calculated one from the Alexandria database"}, "values": {"filled_shells": {"In 5s": {"electrons_per_atom": 0.9, "centre_eV": -6.3, "lower_mark_eV": -12.9, "upper_mark_eV": -3.5}, "In 5p": {"electrons_per_atom": 1.5, "centre_eV": null, "lower_mark_eV": null, "upper_mark_eV": -1.7}, "Sb 5s": {"electrons_per_atom": 1.7, "centre_eV": -9.08, "lower_mark_eV": -13.9, "upper_mark_eV": -2.2}, "Sb 5p": {"electrons_per_atom": 2.4, "centre_eV": null, "lower_mark_eV": null, "upper_mark_eV": -1.8}, "S 3p": {"electrons_per_atom": 4.6, "centre_eV": -2.43, "lower_mark_eV": -5.3, "upper_mark_eV": -0.7}}, "states_at_the_fermi_level_per_eV_per_atom": 0.047, "mean_states_per_eV_per_atom_in_ranges_from_the_fermi_level": {"−1.5 to 0 eV": 0.67, "−0.3 to 0 eV": 0.26, "0 to 0.3 eV": 0.093, "0 to 1.5 eV": 0.052}, "shares_at_the_fermi_level_percent": {"S 3p": 72, "Sb 5s": 14, "Sb 5p": 9, "In 5p": 2, "In 5s": 1, "the rest": 3}, "states_at_the_fermi_level_per_eV_per_atom_of_its_element": {"In 5s": 0.001, "In 5p": 0.002, "Sb 5s": 0.087, "Sb 5p": 0.054, "S 3p": 0.055}}, "ground_state": {"method": "r²SCAN+rVV10", "program": "our DFT code", "energy_above_hull_meV_per_atom": 117, "magnetic_order": "ferromagnetic", "kind_of_order_is_decided_in_this_method": false}, "notes_on_the_results": {"notes": ["Part of In 5p lies far down, among the s bands, which pull its lower mark down to −13.0 eV, and can pull its centre too, which comes out at −5.93 eV, so neither is given as a value.", "Part of Sb 5p lies far down, among the s bands, which pull its lower mark down to −12.7 eV, and can pull its centre too, which comes out at −4.94 eV, so neither is given as a value.", "Averaged over about 0.1 eV, the curve that gives the ranges' means has 0.117 at its own Fermi level, so the figures at the Fermi level depend much on how the states are smeared and sampled.", "Within 1.5 eV of the Fermi level the density of states, per eV and atom and averaged over about 0.1 eV, is highest (1.02) at −0.95 eV. Unaveraged, it is under 0.002, as in a gap or a very light band, from about +0.57 to +1.62 eV.", "The remaining notes are on the crystal's structure and ground state.", "The crystal's relaxation moved far from the starting structure.", "The magnetic order is undecided, since the lowest states are too close to rank with confidence. DFT often gives a metal weak moments that the real one lacks, so this one's may not be real.", "The ground state's bands, in r²SCAN+rVV10, touch or overlap only slightly, and that functional can close a real gap."]}, "run_times": {"this_property": ["Our DFT code, r²SCAN+rVV10 single point with density of states (13 atoms, 10×10×10 k-mesh, 18×18×18 k-mesh for the density of states, spin-polarised): 14 min on 16 vCPUs (AMD EPYC)."]}}